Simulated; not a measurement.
{"formula": "VTe2", "space_group": "C2/m", "property": "plasma frequency and Fermi velocity", "method": {"name": "r²SCAN+rVV10", "program": "The DFT code and BoltzTraP2 26.3.1", "known_error": "In our tests on 28 metals, its plasma frequencies missed the measured ones by 13% in the median and were mostly too high, most of all in the magnets Fe and FeSn, at 1.7 and 2.6 times the measured."}, "notes": ["BoltzTraP2 interpolated the bands from 414 irreducible k-points. The sums over the Fermi surface are at 300 K, without spin–orbit coupling. The plasma frequency is Drude's, unscreened. All electrons are taken to have one mean free path λ, which isn't calculated. Correlations that make electrons heavier are left out.", "These are the figures of the magnetic order that is given, and can change much with that order.", "The remaining notes are on the crystal's structure and ground state.", "A crystal with this formula and space group has been made, but this one began from another, predicted structure, and needn't have the same arrangement of atoms.", "r²SCAN+rVV10 can give a metal moments that are too large, or that the real one lacks, and can choose the wrong order.", "r²SCAN's large moments on V made several metals' volumes over 5% too large in our tests."], "caution": "The crystal's structure or ground state is in some doubt; see the notes after the results.", "values": {"plasma_frequency_eV": 2.76, "rms_fermi_velocity_1e5_m_per_s": 3.99, "resistivity_times_mean_free_path_1e-16_ohm_m2": 30.5, "lowest_plasma_frequency_eV": 2.03, "highest_plasma_frequency_eV": 3.31, "resistivity_times_mean_free_path_along_best_axis_1e-16_ohm_m2": 21.6, "resistivity_times_mean_free_path_along_worst_axis_1e-16_ohm_m2": 52.4, "spin_polarisation_of_current_percent": -34}, "structure": {"cell": {"a": 14.318, "b": 3.63, "c": 6.629, "beta": 115.93}, "sites": [["V", "4i", 0.2459, 0, 0.2815], ["Te", "4i", 0.1384, 0, 0.8185], ["Te", "4i", 0.3906, 0, 0.707]], "relaxed_in": "r²SCAN+rVV10", "starting_structure": "a calculated one from the Alexandria database"}, "ground_state": {"method": "r²SCAN+rVV10", "program": "dft", "energy_above_hull_meV_per_atom": 85, "magnetic_order": "ferromagnetic", "kind_of_order_is_decided_in_this_method": false}, "notes_on_the_results": {"notes": ["The plasma frequency is 3.31 eV along b, 2.79 at 20° from [10−1] and 2.03 at 23° from [101], with a root mean square of 2.76.", "The resistivity times λ is 21.6 × 10⁻¹⁶ Ω m² along b, 30.1 at 21° from c and 52.4 at 19° from [101], with a harmonic mean of 30.5.", "The mean plasma frequency is 1.58 eV for the majority spin and 2.26 eV for the minority spin, which add in squares. In these sums the two spins have 0.34 and 0.13 states per eV and atom, with root-mean-square velocities of 2.68 and 6.26 × 10⁵ m/s. With one relaxation time, the current's spin polarisation is 34%, in favour of the minority spin.", "The remaining notes are on the crystal's structure and ground state.", "The crystal lies 85 meV per atom above another structure of this formula, one built by analogy with a form of MnTe₂, in space group Pa-3.", "The magnetic order is undecided, since the lowest states are too close to rank with confidence."]}, "run_times": {"this_property": ["r²SCAN+rVV10 single point with band energies, 3 runs (6 atoms, 648 k-points, spin-polarised): from 13 s (bands at 144 k-points) to 22 s (bands at 320 k-points) on 16 vCPUs (AMD EPYC), summing to 57 s.", "BoltzTraP2, band interpolation and Boltzmann transport, 2 runs (6 atoms, 8 bands): 5 s (144 irreducible k-points) and 5 s (414 irreducible k-points) on 4 vCPUs (Intel Xeon).", "Together these used 16 vCPU-minutes."]}}